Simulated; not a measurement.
{"formula": "TiPdPtCu", "space_group": "F-43m", "property": "relaxed structure and formation energy", "method": {"name": "r²SCAN", "program": "dft", "known_error": "On alloys and other crystals with few anions or none in our tests, it missed measured formation enthalpies by 0.05 eV per atom and volumes by 1.5% on average. Its competing phases and elements may have used any of our builds. Put on one zero, their energies agreed within 0.13 meV per atom in nine of ten, but about one magnetic run in fifty ended in another state."}, "notes": ["A learned potential took the relaxation's first steps, and DFT finished it. No distortion of lower symmetry was looked for, except any that an order of spins or orbitals brings, so the crystal may be unstable against one.", "The values with spin–orbit coupling rest on a further run, with no atom moved. All the others leave it out.", "The hull is built from a list of measured and predicted phases of these elements, in the same method. Most of those were relaxed by a learned potential and then loosely by DFT, which in a few left the potential's cell as it was.", "In our tests the cohesive energies of 22 transition metals missed by 0.4 eV per atom on average, and a compound carries its elements' errors in proportion.", "The states at the Fermi level are averaged over about 0.1 eV.", "The formation energy is relative to ω-Ti (lower in r²SCAN than its usual form), fcc Pd (ferromagnetic in r²SCAN, unlike the real metal; the moments lower that metal by about 10 meV per Pd atom), fcc Pt and fcc Cu."], "structure": {"cell": {"a": 6.118}, "sites": [["Ti", "4a", 0, 0, 0], ["Pd", "4c", 0.25, 0.25, 0.25], ["Pt", "4d", 0.75, 0.75, 0.75], ["Cu", "4b", 0.5, 0.5, 0.5]], "relaxed_in": "r²SCAN", "before_relaxation": {"source": "a calculated one from the Alexandria database", "space_group": "F-43m", "cell": {"a": 6.178}, "sites": [["Ti", "4a", 0, 0, 0], ["Pd", "4c", 0.25, 0.25, 0.25], ["Pt", "4d", 0.75, 0.75, 0.75], ["Cu", "4b", 0.5, 0.5, 0.5]]}}, "values": {"formation_energy_eV_per_atom": -0.607, "energy_above_hull_meV_per_atom": 82, "cohesive_energy_eV_per_atom": 5.2, "band_gap_eV": 0.0, "states_at_fermi_level_per_eV_per_atom": 0.58, "unenhanced_sommerfeld_coefficient_mJ_per_K2_per_mol_of_atoms": 1.38, "density_g_per_cm3": 11.97, "volume_Å3_per_atom": 14.32, "magnetic_order": "none", "formation_energy_with_spin_orbit_eV_per_atom": -0.598, "band_gap_with_spin_orbit_eV": 0.0, "states_at_fermi_level_with_spin_orbit_per_eV_per_atom": 0.56, "dimensions_of_bonding": 3, "is_polar": false, "nearest_neighbours_Å": {"Pd–Cu": 2.65, "Ti–Pd": 2.65, "Ti–Pt": 2.65}, "neighbours": {"Ti": "4 Pd at 2.65 Å, 4 Pt at 2.65 Å and 6 Cu at 3.06 Å", "Pd": "4 Ti at 2.65 Å, 4 Cu at 2.65 Å and 6 Pt at 3.06 Å", "Pt": "4 Ti at 2.65 Å, 4 Cu at 2.65 Å and 6 Pd at 3.06 Å", "Cu": "4 Pd at 2.65 Å, 4 Pt at 2.65 Å and 6 Ti at 3.06 Å"}, "lowest_mixture_of_other_formulas": [{"formula": "TiPd2Cu", "space_group": "I4/mmm", "share_of_atoms": 0.5, "formation_energy_eV_per_atom": -0.532, "structure_is_from": "Alexandria"}, {"formula": "TiPt2Cu", "space_group": "I4/mmm", "share_of_atoms": 0.5, "formation_energy_eV_per_atom": -0.822, "structure_is_from": "Alexandria"}], "energy_above_that_mixture_meV_per_atom": 70}, "notes_on_the_results": {"notes": ["The crystal lies 82 meV per atom above another structure of this formula, one from OQMD in space group I-4m2. That structure has a formation energy of −0.689 eV per atom and 14.2 Å³ per atom, and is listed with 4 atoms in its primitive cell. On its own mesh of k-points, that structure's gap is zero in r²SCAN.", "No lower state came from starting with parallel or opposed spins. The first, coarse run had moments, which died in the relaxation."]}, "run_times": {"relaxation_and_ground_state": ["The learned potential PET-MAD, first guess at the structure, which DFT may not use (4 atoms): 19 s on 4 vCPUs (Intel Xeon).", "r²SCAN single point, 7 runs: from 7 s (4 atoms, 8×8×8 k-mesh, light settings) to 22 s (8 atoms, 256 k-points, spin-polarised, light settings) on 4 vCPUs (Intel Xeon), summing to 89 s.", "r²SCAN relaxation, 3 runs (4 atoms): from 20 s (9×9×9 k-mesh, spin-polarised, 5 steps) to 24 s (15×15×15 k-mesh, 4 steps) on 4 vCPUs (Intel Xeon), summing to 64 s.", "r²SCAN single point with band energies (4 atoms, 9×9×9 k-mesh, bands at 132 k-points): 10 s on 4 vCPUs (Intel Xeon).", "r²SCAN single point with density of states (4 atoms, 13×13×13 k-mesh): 16 s on 4 vCPUs (Intel Xeon).", "r²SCAN+SOC single point with density of states (4 atoms, 13×13×13 k-mesh): 13 s on 16 vCPUs (Intel Xeon).", "Together these used 17 vCPU-minutes."]}}